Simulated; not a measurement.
{"formula": "InGa2MoO6", "space_group": "C2/c", "property": "lattice thermal conductivity", "of": {"temperature_K": 600}, "method": {"name": "the phonons' Boltzmann equation with three-phonon, four-phonon and isotope scattering but none by spins, and wave-like tunnelling between branches, on forces from r²SCAN+U", "program": "The DFT code, phono3py 4.13 and FourPhonon 1.3, with our own scripts for the force constants", "known_error": "In our test of r²SCAN near 300 K on 44 crystals that are bonded in three dimensions, it lay typically 13% above single crystals' measured values and 50% above polycrystals', and one in ten was off by a factor of 2. None of those was a metal or a magnet, or held hydrogen."}, "notes": ["The crystal is taken as perfectly ordered, and any mixing of its elements on one kind of site, as in a solid solution, would usually lower the conductivity, and greatly if their masses differ widely.", "The conductivity is a mean over directions, for the perfect lattice as it is at 0 K, whether or not that survives to this temperature.", "The force constants were fitted to the forces in 70 randomly displaced supercells, with Born charges found by perturbation theory with PBEsol+U, on the crystal as relaxed in that, with a U of 4.38 eV on Mo.", "The forces are those of the antiferromagnetic state that was calculated, at 0 K. Heat that the spins carry is left out, and so is their scattering of phonons. That scattering would lower the lattice's part, above all where the spins are disordered. In our test at 300 K, MnF₂, MnO and MnTe, and NiO and Fe₂O₃ with a U, came out at 0.7 to 1.4 times their measured conductivities, but Cr₂O₃ at 3.4 times.", "The strongest bonds set the cubic forces' share, which says little of a loosely held atom.", "The carriers' medians are weighted by the heat that each mode carries, and that of the free path needn't be the product of the other two. These medians follow whichever modes still carry the heat, so more scattering can raise them.", "Branches are counted from the lowest at each wavevector.", "The phonons' mesh has 350 wavevectors, and a listed mode's share of the heat is that of all its equivalent wavevectors together. The modes nearest Γ also stand for the longer waves that the mesh misses, so their shares, and those of the lowest frequencies, depend on the mesh.", "Tunnelling between branches is in the conductivity, and is left out of the shares of the heat and of the medians.", "The heat capacity and the diffusivity too are the vibrations' alone.", "Wavevectors q are in the reciprocal axes of the conventional cell.", "The remaining notes are on the crystal's structure and ground state.", "The gap in r²SCAN+U may be too narrow, but a U on Mo or W can also open a gap in a crystal that is really a metal.", "r²SCAN+U can choose the wrong magnetic order, or give one to a crystal that really has none."], "structure": {"cell": {"a": 9.703, "b": 9.253, "c": 5.492, "beta": 99.87}, "sites": [["In", "4e", 0, 0.0945, 0.25], ["Ga", "8f", 0.1888, 0.4103, 0.3001], ["Mo", "4e", 0, 0.7248, 0.25], ["O", "8f", 0.1147, 0.093, 0.6302], ["O", "8f", 0.1163, 0.258, 0.1121], ["O", "8f", 0.1373, 0.4258, 0.6109]], "relaxed_in": "r²SCAN+U (U = 2.7 eV on Mo)", "starting_structure": "a calculated one from the Alexandria database"}, "values": {"conductivity_W_per_m_K": 9.5, "conductivity_by_axis_W_per_m_K": {"a": 7.7, "b": 9.2, "c": 12}, "isotopically_pure_conductivity_W_per_m_K": 9.5, "conductivity_in_100_nm_grains_W_per_m_K": 5.5, "conductivity_by_axis_within_one_100_nm_grain_W_per_m_K": {"a": 4.3, "b": 5.3, "c": 6.7}, "frequency_below_which_heat_is_carried_in_100_nm_grains_cm-1": {"50%": 80, "90%": 209}, "percent_of_heat_by_the_lowest_three_branches_in_100_nm_grains": 61, "lattice_thermal_diffusivity_mm2_per_s": 3.0, "isochoric_heat_capacity_MJ_per_m3_K": 3.15, "heat_carriers": {"median_free_path_nm": 71, "median_speed_km_per_s": 3.1, "median_lifetime_ps": 18, "percent_of_heat_capacity_that_carries_half_the_heat": 0.55}, "frequency_below_which_heat_is_carried_cm-1": {"50%": 62, "90%": 161}, "percent_of_heat_by_frequency_cm-1": {"0 to 25": 6, "25 to 50": 33, "50 to 75": 23, "75 to 100": 16, "100 to 125": 7, "125 to 150": 4, "150 to 175": 3, "175 to 200": 2, "200 to 225": 2, "over 225": 5}, "percent_of_heat_by_branch": {"1": 25, "2": 32, "3": 19, "4": 4, "5": 2, "6": 2, "7 to 60": 15}, "modes_that_carry_the_most_heat": [{"branch": 2, "at": "q = (0, 1/5, 0)", "equivalent_wavevectors": 2, "frequency_cm-1": 26, "speed_km_per_s": 3.6, "lifetime_ps": 130, "percent_of_heat": 3.1}, {"branch": 2, "at": "q = (0, 0, 1/7)", "equivalent_wavevectors": 2, "frequency_cm-1": 30, "speed_km_per_s": 3.5, "lifetime_ps": 110, "percent_of_heat": 3.0}, {"branch": 3, "at": "q = (0, 0, 1/7)", "equivalent_wavevectors": 2, "frequency_cm-1": 61, "speed_km_per_s": 6.8, "lifetime_ps": 26, "percent_of_heat": 2.9}, {"branch": 3, "at": "q = (1/5, 0, 0)", "equivalent_wavevectors": 2, "frequency_cm-1": 41, "speed_km_per_s": 5.8, "lifetime_ps": 43, "percent_of_heat": 2.4}, {"branch": 2, "at": "q = (1/5, 0, 0)", "equivalent_wavevectors": 2, "frequency_cm-1": 22, "speed_km_per_s": 3.1, "lifetime_ps": 140, "percent_of_heat": 2.3}, {"branch": 2, "at": "q = (1/5, 1/5, 0)", "equivalent_wavevectors": 4, "frequency_cm-1": 33, "speed_km_per_s": 3.3, "lifetime_ps": 66, "percent_of_heat": 2.3}, {"branch": 3, "at": "q = (0, 1/5, 1/7)", "equivalent_wavevectors": 4, "frequency_cm-1": 76, "speed_km_per_s": 6.3, "lifetime_ps": 16, "percent_of_heat": 2.2}, {"branch": 3, "at": "q = (0, 1/5, 0)", "equivalent_wavevectors": 2, "frequency_cm-1": 45, "speed_km_per_s": 6.2, "lifetime_ps": 32, "percent_of_heat": 2.2}], "heat_capacity_weighted_anharmonic_linewidth_percent_of_frequency": 1.8, "cubic_forces_at_classical_thermal_displacements_percent_of_harmonic": 23, "four_phonon_percent_of_heat_carrying_phonons_scattering": 8, "tunnelling_percent_of_conductivity": 5}, "ground_state": {"method": "r²SCAN+U", "program": "dft", "energy_above_hull_meV_per_atom": 17, "magnetic_order": "antiferromagnetic"}, "notes_on_the_results": {"notes": ["The conductivity would be 8% higher without four-phonon scattering, and unchanged in the relaxation-time approximation.", "Our own correction for the longest sound waves, which phono3py's mesh samples poorly, gives 17% of the conductivity.", "The grains' walls are taken to scatter every phonon. The conductivity in grains includes 0.46 W/(m K) of tunnelling, which was calculated again with the walls' scattering added to the modes' widths. The values by axis within one grain include tunnelling.", "Tunnelling isn't calculated again for the mean values without four-phonon scattering and with one isotope of each element, but is held at 0.46 W/(m K).", "By the fitted force constants, the lowest optical mode at Γ is 78 cm⁻¹, with 50% of its kinetic energy on In, 30% on Ga and 10% on O; and the lowest mode of the waves that double the cell, at q = (1/2, 1/2, 0), is 56 cm⁻¹, with 39% of its kinetic energy on In, 31% on Ga, 16% on O and 14% on Mo. A mode can be low because its atoms are heavy, so these shares needn't show which atom is held most loosely.", "A separate calculation of its harmonic spectrum, by frozen waves, found no imaginary mode at its own wavevectors."]}, "run_times": {"this_property": ["Drawing of randomly displaced supercells: 2 s on 4 vCPUs (AMD EPYC).", "r²SCAN+U single point, 74 runs (spin-polarised): from 20 s (60 atoms, 2×2×2 k-mesh) to 71 s (100 atoms, 12 k-points) on 16 vCPUs, summing to 51 min.", "PBEsol+U single point (20 atoms, 40 k-points, spin-polarised): 29 s on 4 vCPUs (AMD EPYC).", "PBEsol+U single point (20 atoms, 180 k-points, spin-polarised): 29 s on 16 vCPUs (AMD EPYC).", "PBEsol+U relaxation (20 atoms, 40 k-points, spin-polarised, 5 steps): 14 s on 16 vCPUs (AMD EPYC).", "PBEsol+U single point with band energies, 2 runs (20 atoms, 180 k-points, spin-polarised): 24 s (bands at 10 k-points) and 32 s (bands at 84 k-points) on 16 vCPUs (AMD EPYC).", "PBEsol+U DFPT permittivity and Born charges with their ground state (20 atoms, 64 k-points, further k-points of its own for the field's response, spin-polarised): 85 s on 16 vCPUs (AMD EPYC).", "phono3py and FourPhonon, phonon Boltzmann transport with three-phonon scattering and randomly sampled four-phonon processes, after a fit of force constants to given forces (20 atoms, 350 three-phonon q-points): 5.2 min on 16 vCPUs (Intel Xeon).", "Together these used 16 vCPU-hours."]}}